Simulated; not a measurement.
{"title": "Selective deposition: Mo(CO)₆ [hexacarbonylmolybdenum] on a layer of the inhibitor SiPh(OMe)₃ [trimethoxy(phenyl)silane] on bare Mo(110)", "layer": {"each_molecule_binds_by": "SiPh(OMe)₃ → SiC₉H₁₃O₃* + ½ H₂", "molecules_in_the_full_cell": 2, "molecules_per_nm2": 1.3, "note": "The layer is taken as given here, whether or not it would form and last at a process's temperature."}, "notation": "A star marks what is bound to the surface, and an inhibitor's group is written as its formula in square brackets.", "series": [{"series": "Selective deposition: Mo(CO)₆ [hexacarbonylmolybdenum] on a layer of SiPh(OMe)₃ [trimethoxy(phenyl)silane] on each surface", "what_changes": "the surface"}, {"series": "Selective deposition: each precursor on a layer of SiPh(OMe)₃ [trimethoxy(phenyl)silane] on bare Mo(110)", "what_changes": "the precursor"}, {"series": "Selective deposition: Mo(CO)₆ [hexacarbonylmolybdenum] on a layer of each inhibitor on bare Mo(110)", "what_changes": "the inhibitor"}], "method": {"slab": "The slab was cut from the bulk crystal, with 4 atomic layers. The lowest 2 are held at the bulk's places. Its pattern was then repeated in a wider cell. Learned potentials proposed the layer's packing. For this record DFT relaxed all but the 44 held atoms of the slab's 140 (Mo₈₈Si₂C₁₈H₂₆O₆), in a periodic cell of 12.96 by 13.34 Å at 117° (1.54 nm²) that is 27.5 Å high. Those atoms and that height are the full layer's.", "dft": "Plane-wave PAW DFT, with a cutoff of 540 eV (around which the plane waves fade out), a 2×2 mesh of k-points shifted from Γ by 0.5 and 0.5 of a step, Gaussian smearing of 0.2 eV and a dipole correction. Each gas is one molecule in a box, at the same cutoff. Structures were converged on r²SCAN+rVV10's own forces, to 0.05 eV/Å, or at worst 0.1, unless a doubt says otherwise, by our optimiser, in which a learned potential only chooses the next point. Each energy is then a single point with a search for lower electronic states, magnetic ones included. The values in optB88-vdW and rev-vdW-DF2 are such single points on r²SCAN+rVV10's structures, and not those methods' own minima or saddles.", "search": "The structures were proposed by the potential PET-MAD (PET-MAD-S 1.6, learned from r²SCAN without spin), with D3(BJ) added. For binding, the whole precursor was dropped on the layer from up to 32 starts, and the lowest were briefly annealed with the layer. A reaction's own start counts as bound too, unless the potential's way in to it has a hump that would hinder it. A lower start behind such a hump is noted, or listed as a reaction if it binds by over 1.8 eV. Each search's energies count from the lowest, in DFT, of a few forms of the layer alone, among them any lower one that it had itself made. These reactions were searched, unless a note says otherwise: the sort that is fastest on the clean face and up to two others, at the roomiest places that the layer leaves, and the likeliest of a few sorts of attack on the inhibitor. For each, the precursor was lowered into the layer from up to 32 starts, held with its bonds half made, and annealed. The lowest structures were climbed to saddles, or scanned along those bonds. Where the top was low, the precursor was also drawn back out by stages, to look for a higher point on its way in. DFT then converged the best path's top and its products, but didn't follow the path between them. A saddle has a negative curvature in DFT along the reacting bonds, and may have soft unstable motions besides. Where none was reached, the top is a structure that springs held, without the springs' energy, which can lie above or below the true saddle. Where the way in has a top too, the values are for the one whose free energy at 500 K is estimated to be higher, and each rate takes whichever is higher by its own method and temperature. A second learned potential also annealed some of the best structures, and its structure is used where DFT found that clearly lower. A lower pose or path, or another reaction altogether, may exist.", "states": "All of these are r²SCAN+rVV10's, unless a key names another method. An atom's number is its place in the cell, and a bonded neighbour is any atom within about 1.3 times the sum of the covalent radii, which at a saddle can be a mere contact. Energies count from the surface before the step, with any arriving gas far away. The dipole is the whole cell's, and is positive where its positive end is on top. The room above a site is the mean distance to the inhibitors' nearest heavy atom from points 1.5, 3 and 4.5 Å above it, each counted up to 6 Å. Positions are those of the precursor and the atoms that hold it, with the vacuum along +z.", "rates": "Rates are by transition-state theory, from each named method's energies on r²SCAN+rVV10's structures, with a value for each temperature. The spread is the range of the methods' logarithms. rev-vdW-DF2 and optB88-vdW are close kin, so their agreement shows little. Gases are ideal, with their translation, rigid rotation, symmetry number and spin. Estimated vibrations come from a rule of ours, which turns a gas's rigid motions into soft vibrations and is fitted to calculated ones, so their prefactors are only typical ones. On 919 calculated states, most of them outside that fit, it misses the free energy's thermal part by 12% on average (about 13-fold in a rate at 280 °C), and by far more with bulky ligands, so it's shifted to match a like calculated state where there is one. For a bulky precursor that is bonded or reacting on an insulator's layer, that shift instead comes from fits of ours to how tightly its structure is held, made on about 4,000 calculated states. With each face left out in turn, they miss those states' thermal part by 5% on average (about threefold in a rate at 250 °C). They're less sure in the most crowded states, and at a top that is no saddle. On a conductor's layer the same fits are used, and are less sure, since they were made on insulators. They're corrected there by half of their mean miss on the clean face, for that precursor or else for others. Every site is taken to cover 0.2 nm², to match the calculated one, to ignore its neighbours and to trap each molecule that strikes it while it's empty. Desorption follows from that by detailed balance. “At once” marks a constant over kT/h, about 10¹³ s⁻¹, where this theory fails and no spread is given. A reaction's rate is how fast an unreacted site is converted for good, if that were its only reaction. A product can fall back until its by-product leaves, or until a further step uses it up, which is assumed to take a second. Only the time that a site spends unreacted is counted, so a rate can exceed that step's. A reaction with no barrier, whose product lies below the bound molecule, is taken straight from the gas, with no wait as that molecule, so its rate is an upper limit. The rate includes the wait for a molecule, so it can't exceed the collisions, and methods that all reach that limit may still differ on the barrier. Tunnelling, other conformers and a weakly bound molecule's free gliding are left out, so the spread isn't the whole error. These are single steps on an ideal face, and not rates of growth."}, "known_errors": ["This method's transition states missed our check against measurements: r²SCAN+rVV10 put 18 of 19, mostly of small molecules on silicon and metals, lower against the gas than experiments do, and was off by 0.38 eV on average (76% of their mean size, or 3.7 decades in a rate at 250 °C), and rev-vdW-DF2 by 0.30 eV (59%). A second check judged r²SCAN+rVV10's mean errors by pass marks that we fixed beforehand. Its measurements are mostly of small molecules, and its desorptions mostly of weakly bound ones, near 200 K. The 55 free-energy barriers to desorption from metals were 22% off, mostly too high, which passes, but is no better than guessing one value for all (rev-vdW-DF2 was 30% off, mostly too low, and misses). Without Au and Ag r²SCAN+rVV10's error is 32%, which would miss. The 31 on bare oxides and graphite were 18% off, which passes (rev-vdW-DF2 was 29% off, and misses). The 20 prefactors of desorption were 1.5 decades off, mostly too high, which only just passes, but is no better than guessing one value for all. The 16 free-energy barriers to a first reaction on metals were 26% off, mostly too low, which misses (rev-vdW-DF2 was 26% off, mostly too low, and misses). The 14 free-energy barriers to a layer's decomposition on metals were 51% off, mostly too high, which misses, and is no better than guessing one value for all (rev-vdW-DF2 was 50% off, and misses). The worst was four times too high, in a perfect layer that left its fragments no free site, and 3 more layers gave no value. The 10 chances that a precursor reacts at a collision were 4.2 decades off, too high in 8, which misses, and is no better than guessing one value for all (rev-vdW-DF2 was 4.0 decades off, too high in 8, and misses). About half of those references are our estimates from the dose that saturates a face, whereas the calculation is for its best site. The 12 chances that H₂ or CH₄ reacts at a collision with a metal were 1.6 decades off, too high in 12, which passes (rev-vdW-DF2 was 1.0 decades off, too high in 10, and passes). The 43 full layers' densities were 27% off, which misses. On metals the outcome was right for 42 of 43 molecules that react on heating, and 18 of 27 that leave whole, which misses. Another 5 of its slowest cases hadn't ended. No rate was checked for a precursor of Mo, Ru or Hf, on a native oxide, or for any precursor on a layer.", "The layer is one packing in a small periodic cell, on an ideal slab, and a missing molecule repeats in every cell. A real layer has a range of gaps, and boundaries and dirt, and can spread aside to make room. A co-reactant can also change it, as by hydrolysing a silane's remaining ligands. So these numbers don't say whether a real film grows. No barrier in a layer has been checked against a measurement.", "Forty cases on layers were searched again, from another seed and with twice the effort. In r²SCAN+rVV10, 76 bound states moved by 0.06 eV on average (5% of the binding), and three were lower by 0.2 to 0.9 eV. 126 reactions' tops moved by 0.15 eV (13% of their mean distance from the gas's level): 12 were lower by 0.2 to 1.3 eV, and 14 higher by 0.2 to 1.0. So the fastest rate at 250 °C moved over a hundredfold on 17 of 75 faces. Both searches share their potentials and their rules for sites, and can miss the same path.", "Outside the rates, energies are electronic ones, extrapolated to no smearing, with no zero-point, thermal or entropy terms and no spin–orbit coupling. They hold for this slab and coverage, and the slab's size wasn't varied for this case.", "These are calculated steps on ideal slabs, and no forecast of whether or where a film grows, even where the methods agree. A rule that we built on such steps called 22 of 50 published cases of selective deposition rightly (44%), where always saying “no selectivity” gets 25."], "on_the_full_layer": {"the_layer_alone": {"room_above_the_roomiest_site_Å": 3.5, "work_function_eV": 2.98, "dipole_e_Å": 1.59}, "binding": {"value": {"quantity": "adsorption energy of the whole precursor, which is negative where it binds", "eV": {"r²SCAN+rVV10": -0.73, "optB88-vdW": -0.87, "rev-vdW-DF2": -0.61}, "agreement": "The slab's 3 methods with dispersion agree on the sign, and span 0.26 eV, or 36% of r²SCAN+rVV10's value."}, "held_by": "bonding of its O to the face's Mo", "shortest_distances_Å": {"its O to the face's Mo": 2.22}, "height_of_its_Mo_above_the_undisturbed_layer's_highest_heavy_atom_Å": 0.2, "bader_charge_of_the_bound_molecule_e": -0.31}, "reactions": [{"sort": "scission of its Mo–CO bond", "equation": "Mo(CO)₆ → Mo(CO)₅* + CO*"}], "not_searched": ["No further reaction was searched, since in the learned potential the precursor reacts freely with the face itself."], "rates": {"celsius": [150, 250, 350], "gas_pressure_Pa": 10, "log10_collisions_with_a_site_per_second": [4.2, 4.2, 4.1], "the_whole_molecule": {"vibrations": "estimated", "entropy_of_adsorption_J_per_mol_K_at_250_C_and_1_bar": -171, "desorption": {"log10_prefactor_per_second_at_250_C": 16.9, "arrhenius_activation_energy_eV_at_250_C": {"r²SCAN+rVV10": 0.71, "rev-vdW-DF2": 0.58, "optB88-vdW": 0.84}, "log10_rate_constant_per_second": {"r²SCAN+rVV10": [8.4, 10.1, 11.1], "rev-vdW-DF2": [10.0, 11.3, 12.2], "optB88-vdW": [6.8, 8.8, 10.0], "spread": [3.2, 2.5, 2.2]}}, "log10_share_of_sites_taken_if_it_did_not_react": {"r²SCAN+rVV10": [-4.2, -5.9, -7.0], "rev-vdW-DF2": [-5.8, -7.1, -8.1], "optB88-vdW": [-2.6, -4.6, -5.9], "spread": [3.2, 2.5, 2.2]}}, "reactions": [{"equation": "Mo(CO)₆ → Mo(CO)₅* + CO*"}]}}, "on_the_layer_with_one_molecule_missing": {"the_layer_alone": {"room_above_the_roomiest_site_Å": 5.2, "work_function_eV": 3.57, "dipole_e_Å": 1.1}, "binding": {"doubts": ["Some of these results are doubtful; see the notes after them."], "value": {"quantity": "adsorption energy of the whole precursor, which is negative where it binds", "eV": {"r²SCAN+rVV10": -5.32, "optB88-vdW": -4.6, "rev-vdW-DF2": -4.83}, "agreement": "The slab's 3 methods with dispersion agree on the sign, and span 0.72 eV, or 14% of r²SCAN+rVV10's value."}, "held_by": "bonding of its C to the face's Mo, bonding of its Mo to the face's Mo and bonding of its O to the face's Mo", "shortest_distances_Å": {"its C to the face's Mo": 2.11}, "height_of_its_Mo_above_the_undisturbed_layer's_highest_heavy_atom_Å": -2.8, "bader_charge_of_the_bound_molecule_e": -3.47, "notes_on_the_results": {"doubts": ["It counts as whole here, but has taken so much charge from the surface that it has all but reacted."]}}, "reactions": [{"sort": "scission of its Mo–CO bond", "equation": "Mo(CO)₆ → Mo(CO)₅* + CO*"}, {"sort": "the reaction of a pose as DFT relaxed it", "equation": "Mo(CO)₆ → its products* (Mo–C parted)", "outcome": "A pose that the learned potential had reached from the gas, with springs keeping the precursor whole, reacted as DFT relaxed it. No barrier before that pose was searched for.", "values": [{"quantity": "reaction energy with all the products on the surface, from the layer and the gas apart", "eV": {"r²SCAN+rVV10": -6.22, "optB88-vdW": -5.29, "rev-vdW-DF2": -5.54}, "agreement": "The slab's 3 methods with dispersion agree on the sign, and span 0.93 eV, or 15% of r²SCAN+rVV10's value."}], "states": [{"state": "the products on the surface", "energy_eV": -6.22, "height_of_its_Mo_above_the_undisturbed_layer's_highest_heavy_atom_Å": -3.1, "bonded_neighbours_Å": {"Mo115": "C124 2.01, C116 2.02, C120 2.02, C126 2.25, C122 2.25, Mo71 2.73, Mo68 2.75, Mo72 2.86, Mo88 3.42"}, "bader_charges_e": {"Mo115": 1.12}, "work_function_eV": 4.2, "dipole_e_Å": 0.55}], "positions_Å": {"the products on the surface": "Mo68 10.33 -0.62 12.70; Mo69 9.92 -3.22 12.58; Mo71 7.96 1.67 12.71; Mo72 7.60 -1.11 12.51; Mo73 7.25 -3.79 12.73; Mo76 5.32 1.12 12.57; Mo77 4.90 -1.59 12.74; Mo85 13.32 2.77 12.65; Mo86 12.92 -0.02 12.62; Mo88 10.62 2.10 12.75; Mo115 8.74 0.13 14.82; C116 8.78 2.02 15.53; O117 8.83 3.06 16.04; C118 12.38 1.25 14.01; O119 12.07 2.35 14.57; C120 10.44 -0.16 15.87; O121 11.35 -0.35 16.55; C122 6.68 0.14 13.91; O123 5.43 -0.12 14.35; C124 7.71 -0.66 16.36; O125 7.09 -1.12 17.20; C126 8.85 -1.96 13.98; O127 8.73 -3.22 14.40"}}], "not_searched": ["No further reaction was searched, since in the learned potential the precursor reacts freely with the face itself."], "note_on_the_rates": "The bound precursor hardly leaves at these temperatures, so its metal is taken up however slowly it then reacts.", "rates": {"celsius": [150, 250, 350], "gas_pressure_Pa": 10, "log10_collisions_with_a_site_per_second": [4.2, 4.2, 4.1], "the_whole_molecule": {"vibrations": "estimated", "entropy_of_adsorption_J_per_mol_K_at_250_C_and_1_bar": -227, "desorption": {"log10_prefactor_per_second_at_250_C": 19.8, "arrhenius_activation_energy_eV_at_250_C": {"r²SCAN+rVV10": 5.27, "rev-vdW-DF2": 4.78, "optB88-vdW": 4.56}, "log10_rate_constant_per_second": {"r²SCAN+rVV10": [-43.0, -31.0, -22.9], "rev-vdW-DF2": [-37.1, -26.2, -18.8], "optB88-vdW": [-34.5, -24.1, -17.1], "spread": [8.5, 6.9, 5.8]}}, "log10_share_of_sites_taken_if_it_did_not_react": {"r²SCAN+rVV10": [0.0, 0.0, 0.0], "rev-vdW-DF2": [0.0, 0.0, 0.0], "optB88-vdW": [0.0, 0.0, 0.0], "spread": [0.0, 0.0, 0.0]}}, "reactions": [{"equation": "Mo(CO)₆ → Mo(CO)₅* + CO*"}, {"equation": "Mo(CO)₆ → its products* (Mo–C parted)", "note": "No barrier was found on the path to its product, so its rate is an upper limit.", "vibrations": "estimated", "log10_chance_that_a_colliding_molecule_reacts_before_it_leaves": {"r²SCAN+rVV10": [0.0, 0.0, 0.0], "rev-vdW-DF2": [0.0, 0.0, 0.0], "optB88-vdW": [0.0, 0.0, 0.0], "spread": [0.0, 0.0, 0.0]}, "log10_rate_per_site_per_second_if_it_were_the_only_reaction": {"r²SCAN+rVV10": [4.2, 4.2, 4.1], "rev-vdW-DF2": [4.2, 4.2, 4.1], "optB88-vdW": [4.2, 4.2, 4.1], "spread": [0.0, 0.0, 0.0]}}]}}, "run_times": ["annealing of the layer with the learned potential PET-MAD and D3(BJ), 2 runs (114 to 140 atoms): 214 to 290 s each on 16 vCPUs (Intel Xeon).", "search for the precursor's poses on the layer with the learned potential PET-MAD and D3(BJ), 2 runs (127 to 153 atoms): 791 to 820 s each on 16 vCPUs (AMD EPYC).", "search for the precursor's reaction in the layer with the learned potential PET-MAD and D3(BJ), 2 runs (127 to 153 atoms): 2,592 to 3,861 s each on 16 vCPUs (AMD EPYC).", "r²SCAN+rVV10 relaxation of a molecule in the DFT code, with the learned potential PET-MAD choosing the steps (13 atoms): 85 s on 8 vCPUs (AMD EPYC).", "r²SCAN+rVV10 single point of a molecule in the DFT code, with a search for lower electronic states (13 atoms): 46 s on 8 vCPUs (AMD EPYC).", "r²SCAN+rVV10 relaxation, with the learned potential PET-MAD choosing the steps, 11 runs (114 to 153 atoms): 164 to 3,507 s each on 16 vCPUs (AMD EPYC, Intel Xeon).", "anneals by molecular dynamics, and relaxations with a learned potential, and not DFT, 4 runs (127 to 153 atoms): 83 to 227 s each on one shared H100.", "r²SCAN+rVV10 single point, with a search for lower electronic states, 9 runs (114 to 153 atoms): 889 to 3,387 s each on 16 vCPUs (AMD EPYC, Intel Xeon).", "r²SCAN+rVV10 search for a saddle in the DFT code, with the learned potential PET-MAD choosing the steps, 2 runs (127 to 153 atoms): 2,229 to 2,557 s each on 16 vCPUs (AMD EPYC).", "rev-vdW-DF2 single point, with a search for lower electronic states, 9 runs (114 to 153 atoms): 507 to 2,602 s each on 16 vCPUs (AMD EPYC, Intel Xeon).", "optB88-vdW single point, with a search for lower electronic states, 9 runs (114 to 153 atoms): 439 to 1,038 s each on 16 vCPUs (AMD EPYC, Intel Xeon).", "rev-vdW-DF2 single point of a molecule in the DFT code, with a search for lower electronic states (13 atoms): 25 s on 8 vCPUs (AMD EPYC).", "optB88-vdW single point of a molecule in the DFT code, with a search for lower electronic states (13 atoms): 25 s on 8 vCPUs (AMD EPYC)."]}